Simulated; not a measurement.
{"formula": "Ca4Cu3Ga", "space_group": "Pmm2", "property": "electric field gradients and quadrupole couplings", "method": {"name": "r²SCAN", "program": "dft", "known_error": "In our tests on 74 crystals, 83 quadrupole couplings of various elements lay typically 10% from the measured ones, and within 25% four times in five, though small ones can be far off."}, "notes": ["The gradients are for atoms at rest. Vzz is the tensor's principal value of largest size. A coupling is the size of eQVzz/h, for the isotope's tabulated quadrupole moment Q (Stone, IAEA, INDC(NDS)-0833, 2021). A site's number counts its element's sites in the structure's order."], "caution": "Some of these results are doubtful; see the notes after them.", "structure": {"cell": {"a": 4.229, "b": 4.24, "c": 10.876}, "sites": [["Ca", "1a", 0, 0, 0], ["Ca", "1b", 0, 0.5, 0.2931], ["Ca", "1c", 0.5, 0, 0.5049], ["Ca", "1d", 0.5, 0.5, 0.784], ["Cu", "1a", 0, 0, 0.6997], ["Cu", "1b", 0, 0.5, 0.5886], ["Cu", "1c", 0.5, 0, 0.2036], ["Ga", "1d", 0.5, 0.5, 0.0858]], "relaxed_in": "r²SCAN", "starting_structure": "a calculated one from the Alexandria database"}, "values": {"sites": {"Ca1": {"Vzz_1e21_V_per_m2": 1.01, "asymmetry": 0.16, "isotope": "43Ca", "quadrupole_coupling_size_MHz": 0.992, "highest_NQR_line_MHz": 0.212}, "Ca2": {"Vzz_1e21_V_per_m2": -0.46, "asymmetry": 0.03, "isotope": "43Ca", "quadrupole_coupling_size_MHz": 0.451, "highest_NQR_line_MHz": 0.097}, "Ca3": {"Vzz_1e21_V_per_m2": -1.48, "asymmetry": 0.0, "isotope": "43Ca", "quadrupole_coupling_size_MHz": 1.46, "highest_NQR_line_MHz": 0.312}, "Ca4": {"Vzz_1e21_V_per_m2": -0.68, "asymmetry": 0.7, "isotope": "43Ca", "quadrupole_coupling_size_MHz": 0.676, "highest_NQR_line_MHz": 0.137}, "Cu1": {"Vzz_1e21_V_per_m2": -3.16, "asymmetry": 0.93, "Vzz_axis": "along b", "isotope": "63Cu", "quadrupole_coupling_size_MHz": 16.8, "highest_NQR_line_MHz": 9.54}, "Cu2": {"Vzz_1e21_V_per_m2": -3.19, "asymmetry": 0.84, "Vzz_axis": "along b", "isotope": "63Cu", "quadrupole_coupling_size_MHz": 17.0, "highest_NQR_line_MHz": 9.44}, "Cu3": {"Vzz_1e21_V_per_m2": -3.73, "asymmetry": 0.75, "Vzz_axis": "along b", "isotope": "63Cu", "quadrupole_coupling_size_MHz": 19.9, "highest_NQR_line_MHz": 10.8}, "Ga": {"Vzz_1e21_V_per_m2": 4.27, "asymmetry": 0.46, "isotope": "69Ga", "quadrupole_coupling_size_MHz": 17.6, "highest_NQR_line_MHz": 9.13}}}, "ground_state": {"method": "r²SCAN", "program": "dft", "energy_above_hull_meV_per_atom": 28, "magnetic_order": "none"}, "notes_on_the_results": {"notes": ["By Löwdin's projections, Cu1's d orbitals hold 9.79 electrons, and dxy + dx²−y² − (dxz + dyz)/2 − dz² is +0.01, with z along the axis of Vzz; Cu2's d orbitals hold 9.79 electrons, and dxy + dx²−y² − (dxz + dyz)/2 − dz² is +0.01, with z along the axis of Vzz; Cu3's d orbitals hold 9.74 electrons, and dxy + dx²−y² − (dxz + dyz)/2 − dz² is +0.04, with z along the axis of Vzz. These counts move charge from anions to cations, so they compare only between sites with like neighbours, and to about 0.03 electron. A positive imbalance makes Vzz more positive, but uneven p orbitals, which aren't counted, often outweigh it.", "At Ca1, Ca2, Ca3, Ca4 and Ga, a coarser mesh of k-points may change the gradient by up to a quarter, or by 0.04 × 10²¹ V/m² where it is small.", "Where the asymmetry is near 1, Vzz's sign and axis say little."]}, "run_times": {"this_property": ["r²SCAN single point with electric field gradients, 2 runs (8 atoms): 33 s (968 k-points) and 47 s (1,960 k-points) on 16 vCPUs (AMD EPYC).", "r²SCAN single point (8 atoms, 432 k-points): 64 s on 4 vCPUs (AMD EPYC).", "Together these used 26 vCPU-minutes."]}}